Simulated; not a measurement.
{"formula": "YMg2PaS6", "space_group": "R3", "property": "effective masses", "method": {"name": "r²SCAN without spin–orbit coupling or phonons, as the bare bands' conductivity masses, averaged over each edge's carriers at 300 K", "program": "The DFT code and BoltzTraP2 26.3.1"}, "notes": ["A carrier's mass is the harmonic mean over directions.", "The distance to the next band is the least at one k-point, among the states within 0.1 eV of the edge.", "A density-of-states mass gives the effective density of states at 300 K, and can lie under the conductivity mass where a band isn't parabolic.", "Values are capped at 50 mₑ. A heavier mass is only rough, and the interpolation's noise can make it far too light.", "In reality an actinide's 5f bands are much changed by spin–orbit coupling and by correlation, which are left out, so the figures for any edge that is made of them are only a rough guide.", "Coordinates of k are in the reciprocal axes of the conventional cell.", "The remaining notes are on the crystal's structure and ground state.", "Few compounds of Pa have been made, so a missing competing phase is likelier than usual.", "The gap in r²SCAN is typically 20 to 30% too narrow, by our tests.", "With spin–orbit coupling a gap in r²SCAN is usually too narrow, so it needn't be nearer the real one than the gap without."], "caution": "Some of these results are doubtful; see the notes after them.", "structure": {"cell": {"a": 6.638, "c": 18.111}, "sites": [["Y", "3a", 0, 0, 0], ["Mg", "3a", 0, 0, 0.1952], ["Mg", "3a", 0, 0, 0.6998], ["Pa", "3a", 0, 0, 0.5052], ["S", "9b", 0.0237, 0.673, 0.7671], ["S", "9b", 0.0393, 0.3523, 0.2662]], "relaxed_in": "r²SCAN", "starting_structure": "a calculated one from the Alexandria database"}, "values": {"electron_mass_mₑ": "over 50", "electron_masses_by_direction_mₑ": {"in the ab plane": "over 50", "along c": "over 50"}, "electron_density_of_states_mass_mₑ": 39, "effective_density_of_conduction_states_at_300_K_per_cm3": 6.1e+21, "conduction_bottom_at": "zone-boundary point k = (0.5, 0, 0.5)", "distance_to_the_next_conduction_band_eV": 0.13, "hole_mass_mₑ": 2.8, "hole_masses_by_direction_mₑ": {"in the ab plane": 2.9, "along c": 2.7}, "hole_density_of_states_mass_mₑ": 8.4, "effective_density_of_valence_states_at_300_K_per_cm3": 6.1e+20, "valence_top_at": "near k = (0.55, −0.27, 0.16)", "distance_to_the_next_valence_band_eV": 0.01}, "ground_state": {"method": "r²SCAN", "program": "dft", "energy_above_hull_meV_per_atom": 39, "magnetic_order": "none"}, "notes_on_the_results": {"notes": ["The conduction band comes within 0.02 eV of its bottom at a point near k = (0.55, −0.27, 0.16) too.", "Electrons, whose edge lies at the zone-boundary point k = (0.5, 0, 0.5): 190 mₑ in the ab plane and 2800 along c, with a harmonic mean of 280. Their band comes within 0.02 eV of that edge at a point near k = (0.55, −0.27, 0.16), where the gap counts as direct. Their density-of-states mass, with all bands and valleys, is 39.0 mₑ. At the edge's own wavevector, the next band lies 0.21 eV higher. Among the states within 0.1 eV of the edge, that vertical distance falls to about 0.13 eV.", "HSE06 puts a band edge in another valley, so the masses may differ from these."], "on_the_method": {"known_error": "We have no test on bands as narrow as its electrons', whose masses depend strongly on the functional, and whose real carriers often hop as small polarons."}}, "run_times": {"this_property": ["r²SCAN single point with band energies, 2 runs (10 atoms, 50 k-points): 9 s (bands at 2 k-points) and 23 s (bands at 43 k-points) on 4 vCPUs (Intel Xeon).", "r²SCAN single point with band energies, 4 runs (10 atoms, 50 k-points): from 15 s to 28 s (both of those: bands at 320 k-points) on 16 vCPUs (Intel Xeon), summing to 83 s.", "BoltzTraP2, band interpolation and Boltzmann transport (10 atoms, 10 bands, 550 irreducible k-points): 8 s on 4 vCPUs (AMD EPYC).", "Together these used 25 vCPU-minutes."]}}